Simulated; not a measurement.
{"formula": "Tm2H4S", "space_group": "R-3m", "property": "refractive index and optical absorption", "method": {"name": "r²SCAN by independent particles, moved to HSE06's gap, without excitons, local fields, phonons or spin–orbit coupling", "program": "our DFT code", "known_error": "We have no test with 4f electrons held in the core, and in our tests on 54 other crystals with direct gaps over 1.2 eV, it missed the refractive index measured below the gap by 3% on average."}, "notes": ["The 4f electrons of Tm are held in the core, so every transition from or to them is missing, and the real crystal can absorb light below these onsets.", "The onsets share the error of HSE06's gap. In our tests on six semiconductors with 4f electrons in the core, HSE06's gap was narrower than the measured one, mostly an edge of absorption, by 0.35 eV on average and by up to 0.6.", "The remaining notes are on the crystal's structure and ground state.", "Tm is calculated as trivalent, with its 4f electrons held in the core, so their moment and levels are left out. Its PAW file is pslibrary's, regenerated with an added f projector that was set by agreement with VASP.", "Tm's empty 4f level may really lie below the conduction band, and narrow the gap.", "The gap in r²SCAN is typically 20 to 30% too narrow, by our tests."], "structure": {"cell": {"a": 3.634, "c": 20.477}, "sites": [["Tm", "6c", 0, 0, 0.2433], ["H", "6c", 0, 0, 0.1378], ["H", "6c", 0, 0, 0.4329], ["S", "3a", 0, 0, 0]], "relaxed_in": "r²SCAN", "starting_structure": "a guess, made by putting other elements into another crystal's structure, and relaxing or resizing it with learned potentials"}, "values": {"refractive_index_at_long_wavelengths": 2.59, "electronic_permittivity": 6.73, "refractive_index_at_589_nm": 3.04, "refractive_index_at_589_nm_by_polarisation": {"across c": 3.22, "along c": 2.63}, "birefringence_at_long_wavelengths": 0.18, "birefringence_at_589_nm": 0.598, "abbe_number": null, "onset_of_direct_absorption_at_1_per_μm_eV": 2.1, "onset_above_band_gap_eV": 0.31, "onset_of_direct_absorption_at_10_per_μm_eV": 3.12, "direct_absorption_at_589_nm_per_μm": 4.4, "efficiency_of_an_ideal_solar_cell_0.5_μm_thick_by_direct_absorption_percent": 17.0}, "ground_state": {"method": "r²SCAN", "program": "our DFT code", "energy_above_hull_meV_per_atom": 0, "magnetic_order_without_4f_moments": "none"}, "notes_on_the_results": {"notes": ["Every transition is moved up by 0.36 eV, which makes the least direct gap 2.10 eV, as in HSE06. The band gap in HSE06 is 1.79 eV, and without phonons nothing is absorbed between the two.", "The transition across r²SCAN's least direct gap, at Γ, is allowed: its Kane energy 2|p|²/m is 13.29 eV, as a mean over polarisations (20 across c and 0.00 along c). That is summed over the 2 transitions within about 0.03 eV of the lowest.", "Some polarisation reaches 1 per μm at 2.10 eV, and at 2.43 eV all of them do, a spread of 0.33 eV. By axis, it is first reached at 2.10 eV across c and 2.43 eV along c.", "Up to 9 eV, the mean ε₂, smoothed by 0.1 eV, has peaks of 1.8 at 2.3 eV, 10 at 6.0 eV and 9.5 at 7.1 eV.", "Light of 589 nm lies above the direct gap, so the index there is the real part of a complex one, which we haven't tested and which can change fast with the wavelength. The mean index doesn't rise from 656 nm to 486, where it is 2.84 and 2.77, so it has no Abbe number.", "Sunlight (AM1.5G) offers 20.0 mA/cm² above the band gap of 1.79 eV, of which a film 500 nm thick on a mirror, with no reflection at its front, absorbs 12.5 by direct transitions. With only the radiative loss of a perfect absorber with that gap, a film's efficiency would be 17.0%. With so indirect a gap a real film also absorbs with a phonon's help, as silicon does, and could be far more efficient."]}, "run_times": {"this_property": ["Our DFT code, HSE06 single point with band energies (7 atoms, 256 k-points, bands at 2 k-points): 20 s on 16 vCPUs (AMD EPYC).", "Our DFT code, r²SCAN single point with independent-particle optics (7 atoms, 256 k-points, 45 bands, k·p interpolation between the k-points): 29 s on 4 vCPUs (Intel Xeon).", "Our DFT code, r²SCAN single point with independent-particle optics (7 atoms, 256 k-points, 1 k-point for the optics, 21 empty bands): 7 s on 4 vCPUs (Intel Xeon).", "Together these used 7.7 vCPU-minutes."]}}